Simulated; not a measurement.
{"formula": "CePaMoO6", "space_group": "P-31c", "property": "effective masses", "method": {"name": "r²SCAN+U without spin–orbit coupling or phonons, as the bare bands' conductivity masses, averaged over each edge's carriers at 300 K", "program": "The DFT code and BoltzTraP2 26.3.1"}, "notes": ["A carrier's mass is the harmonic mean over directions.", "The distance to the next band is the least at one k-point, among the states within 0.1 eV of the edge.", "A density-of-states mass is that of one band with both spins which would hold as many carriers.", "The moments are held in their order, which a real crystal may have lost at 300 K. Another order, even of nearly the same energy, can halve or double a heavy mass.", "Values are capped at 50 mₑ. A heavier mass is only rough, and the interpolation's noise can make it far too light.", "These masses can depend strongly on the U, and with the same U two codes differed by a quarter in one of our tests. Real carriers in such a crystal may hop as small polarons, which are left out.", "In reality an actinide's 5f bands are much changed by spin–orbit coupling and by correlation, which are left out, so the figures for any edge that is made of them are only a rough guide.", "Coordinates of k are in the reciprocal axes of the conventional cell.", "The remaining notes are on the crystal's structure and ground state.", "Few compounds of Pa have been made, so a missing competing phase is likelier than usual.", "The gap in r²SCAN+U may be too narrow, but a U on Mo or W can also open a gap in a crystal that is really a metal.", "r²SCAN+U can choose the wrong magnetic order, or give one to a crystal that really has none."], "caution": "Some of these results are doubtful; see the notes after them.", "structure": {"cell": {"a": 5.567, "c": 9.682}, "sites": [["Ce", "2b", 0, 0, 0], ["Pa", "2c", "1/3", "2/3", 0.25], ["Mo", "2d", "2/3", "1/3", 0.25], ["O", "12i", 0.0092, 0.3454, 0.6342]], "relaxed_in": "r²SCAN+U (U = 1 eV on Ce and 2.7 eV on Mo)", "starting_structure": "a calculated one from the Alexandria database"}, "values": {"electron_mass_mₑ": "over 50", "electron_masses_by_direction_mₑ": {"in the ab plane": "over 50", "along c": "over 50"}, "electron_density_of_states_mass_mₑ": 31, "effective_density_of_conduction_states_at_300_K_per_cm3": 4.3e+21, "conduction_bottom_at": "M", "distance_to_the_next_conduction_band_of_its_spin_eV": 0.0, "distance_to_the_conduction_bottom_of_the_other_spin_eV": 0.25, "hole_mass_mₑ": 7.3, "hole_masses_by_direction_mₑ": {"in the ab plane": 13, "along c": 3.9}, "hole_density_of_states_mass_mₑ": 13, "effective_density_of_valence_states_at_300_K_per_cm3": 1.2e+21, "valence_top_at": "Γ", "distance_to_the_next_valence_band_of_its_spin_eV": 0.0, "distance_to_the_valence_top_of_the_other_spin_eV": 1.31}, "ground_state": {"method": "r²SCAN+U", "program": "dft", "energy_above_hull_meV_per_atom": 169, "magnetic_order": "ferromagnetic"}, "notes_on_the_results": {"notes": ["The conduction band comes within 0.02 eV of its bottom at Γ too.", "Electrons, whose edge lies at M: 500 mₑ in the ab plane and 170 along c, with a harmonic mean of 300. Their band comes within 0.02 eV of that edge at Γ, where the gap counts as direct. Their density-of-states mass, that of one band with both spins which would hold as many carriers as all their valleys do, is 31.0 mₑ. At the edge's own wavevector, the next band of its spin lies 0.03 eV higher. Among the states within 0.1 eV of the edge, that vertical distance falls to zero. The other spin's edge lies about 0.25 eV higher.", "Two bands of one spin meet at the valence top, to within 5 meV.", "HSE06 puts the conduction bottom at Γ, so the electrons' masses may differ from these.", "HSE06 puts the valence top near k = (0.42, −0.21, 0.15), so the holes' masses may differ from these.", "The conduction band may be cerium's 4f, which r²SCAN misplaces.", "A check of the slopes at some points suggests that the interpolation makes the electrons about 10% too heavy."], "on_the_method": {"known_error": "We have no test on magnets or on bands as narrow as its electrons' and holes', whose masses depend strongly on the functional and the U, and whose real carriers often hop as small polarons."}}, "run_times": {"this_property": ["r²SCAN+U single point with band energies, 6 runs (18 atoms, 192 k-points, spin-polarised): from 35 s (bands at 40 k-points) to 2.2 min (bands at 320 k-points) on 16 vCPUs, summing to 8.8 min.", "BoltzTraP2, band interpolation and Boltzmann transport (18 atoms, 28 bands, 324 irreducible k-points): 15 s on 4 vCPUs (AMD EPYC).", "Together these used 2.4 vCPU-hours."]}}